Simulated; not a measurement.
{"formula": "KMnSbSe3", "space_group": "P2_1/m", "property": "altermagnetism and spin splitting", "method": {"name": "r²SCAN+rVV10", "program": "dft", "known_error": "Its classing of a given order agreed with a second analysis for all 137 antiferromagnets in our tests, so it is as sure as the calculated order and structure."}, "notes": ["In the calculated order, spins are opposed in all of the Mn–Mn pairs at 2.98 Å and in none at 4.14 Å. The real crystal's pattern can be another.", "The values leave out spin–orbit coupling.", "The remaining notes are on the crystal's structure and ground state.", "Without a U, the gap in r²SCAN+rVV10 of a compound with moments on an open d shell can be several times too narrow.", "r²SCAN+rVV10 can choose the wrong magnetic order, or give one to a crystal that really has none."], "structure": {"cell": {"a": 9.173, "b": 4.139, "c": 9.617, "beta": 103.37}, "sites": [["K", "2e", 0.1795, 0.25, 0.2221], ["Mn", "2e", 0.0845, 0.25, 0.5977], ["Sb", "2e", 0.6585, 0.25, 0.1334], ["Se", "2e", 0.1283, 0.25, 0.8675], ["Se", "2e", 0.5688, 0.25, 0.8554], ["Se", "2e", 0.8076, 0.25, 0.4939]], "relaxed_in": "r²SCAN+rVV10", "starting_structure": "a calculated one from the Alexandria database"}, "values": {"is_altermagnet": false, "largest_spin_moment_within_a_sphere_μB": 4.13}, "ground_state": {"method": "r²SCAN+rVV10", "program": "dft", "energy_above_hull_meV_per_atom": 16, "magnetic_order": "antiferromagnetic"}, "notes_on_the_results": {"notes": ["It isn't an altermagnet, since a translation takes one spin's atoms to the other's, which makes the two spins' bands the same at every k-point. None of the orders that were searched is one."]}}